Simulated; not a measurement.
{"step": "C2H5* → CH3CH* + H*", "face": "Mo₅Si₃(110)", "about": "Part of a network of reactions for the thermal atomic layer deposition of Mo5Si3 on itself. The slab was cut from the crystal at rev-vdW-DF2's lattice (a = 9.661, c = 4.905 Å), and is 6.8 Å thick, with its lowest 39% of atoms held and Si outermost. In rev-vdW-DF2 it had the lowest surface energy of 18 endings of 3 low-index faces that aren't polar, each in its smallest cell, at chemical potentials midway between those of the film's equilibria with its two neighbouring solids. In rev-vdW-DF2's tests of this slab with Cl, CO and an adatom, a finer k-mesh than the energies' moved an energy of adsorption by up to 0.01 eV (0.7%), a wider cell (where the site was the same) by 0.010 eV (0.5%), and more held layers by 0.11 eV (5.8%), where the percentages are of those energies' mean size.", "method": "Plane-wave PAW DFT in our DFT code. rev-vdW-DF2 made the structures and vibrations, from starts that learned potentials proposed, and r²SCAN+rVV10, optB88-vdW and RPBE are single points on those structures. optB88-vdW is close kin to rev-vdW-DF2, so their agreement shows little, and RPBE has no dispersion, so it binds large fragments too weakly. A star marks what is adsorbed. Each fragment is alone in its cell on a clean face, where a film that grows is crowded and rough. Energies are electronic, with no zero-point energy unless they say so. The slab is Mo30Si24, with its lowest 21 atoms held, in a cell of 1.01 nm² by 25 Å, with a dipole correction. Its k-mesh is 2×2 shifted for structures and 3×3 for energies, which are extrapolated from a Gaussian smearing of 0.2 eV. Each energy had a search for lower electronic states. rev-vdW-DF2's also tested for a magnet, and the other methods have spin only where it found one. Wavenumbers are with the slab held still, so by the reduced mass the stretch of a bond to one of its atoms is too low, by up to about half where that atom is much the lighter. Reactants and products are each at their lowest found, and apart, from runs that aren't among those timed here. Atoms count as bonded within 1.22 times the sum of their covalent radii plus 0.1 Å, and hollows of different stacking aren't told apart.", "search": "The learned potential PET-MAD began 18 scans and 40 guesses with the bonds half made, and refined the lowest, which it also tried at 24 other places. Another learned potential climbed from 32 copies of the lowest tops. DFT tried 3 of the lowest paths, and a lower one may exist. Moves between sites and conformers are taken to be faster than the step. One calculator jumped between all these structures, which is the likely cause of any warning on its trajectory's energy.", "known_errors": ["Against 15 barriers of small molecules on Ru, Rh, Ir and NiAl, derived from measurements (three are those of functionals that match molecular beams, one of them RPBE), the mean absolute error was 0.41 eV (46% of the mean size) in rev-vdW-DF2, 0.50 (55%) in r²SCAN+rVV10, 0.35 (39%) in optB88-vdW and 0.16 (18%) in RPBE. On average rev-vdW-DF2 put the 7 from the gas 0.56 eV (77%) too low, the 5 splittings on the surface 0.29 eV (31%) too low and the 3 recombinations 0.28 eV (22%) too high. In rev-vdW-DF2, 29 differences between them of over 0.2 eV (0.87 on average) were 58% off, and 86% had the right sign. So rev-vdW-DF2 missed our pass mark (0.2 eV and 25%, with differences under 50% off and 85% right in sign). RPBE met it. Trends between faces are barely tested. No measured case had a halogen, a precursor or a large ligand, or was on Mo or a silicide.", "A random 162 steps were searched again on PET-MAD alone, about three times as hard and from another seed. In rev-vdW-DF2 its top was over 0.1 eV lower (about 14% of a typical barrier) in 24, and that much higher in 11. Only 10 of the lower ones were converged saddles that lead to the products, and those were at most 0.5 eV lower.", "As a test of the program alone, VASP made r²SCAN+rVV10 single points on the same structures for 1099 steps of smaller fragments without spin. Its barriers differed from our DFT code's by a mean 0.004 eV (0.6% of their mean size), and by at most 0.03."], "outcome": "The top is a saddle that was converged on DFT's forces, with a negative curvature along its mode. DFT relaxations from its two sides gave the structures before and after it. Those could stop at 0.05 eV/Å, so either may be a shelf and no true minimum.", "top_above_the_reactants_eV": {"rev-vdW-DF2": 0.78, "r²SCAN+rVV10": 0.86, "optB88-vdW": 0.83, "RPBE": 1.02, "range": "0.24 eV, 28% of their mean size (0.08 eV without RPBE)"}, "reaction_energy_eV": {"rev-vdW-DF2": -0.09, "r²SCAN+rVV10": -0.14, "optB88-vdW": -0.06, "RPBE": 0.0, "range": "0.14 eV, of values near zero (0.08 eV without RPBE)", "signs": "too near zero to tell"}, "rates": {"about": "By transition-state theory, at kT/h over the highest in free energy of the top and the two sides, with no tunnelling, diffusion or count of equivalent paths. Where two fragments meet, a constant is per site, and is to be multiplied by both coverages. The adsorbate's atoms vibrate harmonically on a rigid slab, with imaginary modes and those under 50 cm⁻¹ raised to that, which understates the entropy of what is loosely bound.", "°C": [200, 300, 400], "forward": {"rev-vdW-DF2_zero_point_change_to_the_top_eV": -0.18, "rev-vdW-DF2_prefactor_over_the_top_at_300_°C_per_s": "2.5e+12", "log10_rate_constant_per_s": {"rev-vdW-DF2": [6.0, 7.1, 8.0], "r²SCAN+rVV10": [5.1, 6.4, 7.4], "optB88-vdW": [5.4, 6.7, 7.6], "RPBE": [3.4, 5.0, 6.1], "range": [2.6, 2.1, 1.9], "range_without_RPBE": [0.9, 0.7, 0.6]}}, "backward": {"rev-vdW-DF2_zero_point_change_to_the_top_eV": -0.06, "rev-vdW-DF2_prefactor_over_the_top_at_300_°C_per_s": "9.5e+12", "log10_rate_constant_per_s": {"rev-vdW-DF2": [4.4, 5.9, 7.0], "r²SCAN+rVV10": [2.9, 4.7, 6.0], "optB88-vdW": [4.1, 5.7, 6.8], "RPBE": [2.6, 4.5, 5.8], "range": [1.8, 1.4, 1.2], "range_without_RPBE": [1.5, 1.2, 1.0]}}}, "in_rev-vdW-DF2": {"apart": {"C2H5*": "C to 1 Si", "CH3CH*": "C to 2 Si", "H*": "H to 2 Mo"}, "along_the_path": {"before": {"eV_against_the_top_on_the_structures_mesh": -0.75, "parting_C1–H3_Å": 1.16, "bonded": "C to 2 Mo; H to 1 Mo"}, "top": {"eV_against_the_top_on_the_structures_mesh": 0.0, "parting_C1–H3_Å": 1.9, "bonded": "C to 2 Mo; H to 1 Mo"}, "after": {"eV_against_the_top_on_the_structures_mesh": -0.05, "parting_C1–H3_Å": 2.3, "bonded": "C to 2 Mo; H to 1 Mo and 1 Si"}}, "at_the_top": {"bonds_to_the_slab_Å": {"C1–Mo(s)": [2.15, 2.26], "H3–Mo(s)": [1.78]}, "own_bonds_Å": {"C1–H2": 1.1, "C1–C4": 1.51, "C4–H5": 1.1, "C4–H6": 1.1, "C4–H7": 1.1}, "bader_charge_e": -0.68, "bader_charges_e": {"C1": -0.48, "H2": -0.0, "H3": -0.21, "C4": 0.02, "H5": 0.0, "H6": -0.01, "H7": 0.01}, "work_function_eV": {"clean": 4.92, "with_it": 4.68}, "d_band_centre_of_the_bonded_atoms_when_clean_eV": -0.32, "largest_move_of_a_slab_atom_Å": 0.2, "wavenumbers_cm-1": "692i 113 141 182 277 340 473 637 855 942 975 1019 1234 1340 1408 1416 1618 2891 2911 2943 2957", "structure_Å": "C1 0.00 0.00 0.93; H2 -0.64 0.77 1.41; H3 -1.70 -0.83 0.75; C4 0.72 -0.77 2.02; H5 0.01 -1.29 2.69; H6 1.41 -1.53 1.63; H7 1.31 -0.07 2.64; Mo(s) 0.94 0.82 -0.82; Mo(s) -0.90 -1.12 -0.82"}}, "run_times": ["a search for a fragment's poses with the learned potential PET-MAD (61 atoms): 134 s on 16 vCPUs (AMD EPYC).", "a search for a step's saddles with the learned potential PET-MAD (61 atoms): 894 s on 16 vCPUs (Intel Xeon).", "rev-vdW-DF2 search for a saddle and its ends in our DFT code, with the learned potential PET-MAD choosing the steps (61 atoms): 572 s on 16 vCPUs (Intel Xeon).", "rev-vdW-DF2 relaxation of a slab in our DFT code (54 atoms): 20 s on 16 vCPUs (AMD EPYC).", "rev-vdW-DF2 single point on a slab in our DFT code, with a search for lower electronic states, 3 runs (54 to 61 atoms): 17 to 322 s each on 16 vCPUs (AMD EPYC, Intel Xeon).", "r²SCAN+rVV10 single point on a slab in our DFT code, with a search for lower electronic states, 2 runs (54 to 61 atoms): 51 to 314 s each on 16 vCPUs (AMD EPYC, Intel Xeon).", "optB88-vdW single point on a slab in our DFT code, with a search for lower electronic states, 2 runs (54 to 61 atoms): 41 to 126 s each on 16 vCPUs (Intel Xeon).", "RPBE single point on a slab in our DFT code, with a search for lower electronic states, 2 runs (54 to 61 atoms): 41 to 56 s each on 16 vCPUs (Intel Xeon).", "searches for saddles and their ends with a learned potential, and not DFT (61 atoms): 42 s on one shared H100.", "rev-vdW-DF2 force constants of an adsorbate by finite differences in our DFT code, 2 runs (61 atoms): 313 to 463 s each on 16 vCPUs (Intel Xeon)."]}